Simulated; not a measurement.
{"formula": "NaBiCd2O4", "space_group": "I-4m2", "property": "Bader charges", "method": {"name": "r²SCAN, with Bader's analysis of the density", "program": "our DFT code", "known_error": "In our tests on over 100 crystals, our DFT code's and VASP's mean charges of an element differed by 0.01 e in the median, and by about 0.3 e at most, in perchlorates, where our DFT code's match a calculation with all the electrons."}, "notes": ["A Bader charge is not an oxidation state: in a salt it's usually smaller, and in an alloy it also counts how the atoms share the space.", "Our own script averages the atoms' charges, and gives any maximum of the density on a bond between two like atoms of a non-metal or metalloid to those atoms.", "The values leave out spin–orbit coupling.", "The remaining notes are on the crystal's structure and ground state.", "The ground state's two gaps alone don't show whether spin–orbit coupling has inverted the bands.", "The gap of an oxide of Zn, Cd, In or tetravalent Sn in r²SCAN is often half the real one.", "With spin–orbit coupling a gap in r²SCAN is usually too narrow, unless the bands are inverted, so it needn't be nearer the real one than the gap without."], "values": {"mean_charges_e": {"Na": 0.86, "Bi": 1.84, "Cd": 1.23, "O": -1.29}, "mean_basin_volumes_Å3": {"Na": 7.5, "Bi": 17.4, "Cd": 14.5, "O": 13.7}}, "structure": {"cell": {"a": 4.823, "c": 9.34}, "sites": [["Na", "2a", 0, 0, 0], ["Bi", "2c", 0, 0.5, 0.25], ["Cd", "2b", 0, 0, 0.5], ["Cd", "2d", 0, 0.5, 0.75], ["O", "4e", 0, 0, 0.2559], ["O", "4f", 0, 0.5, 0.5026]], "relaxed_in": "r²SCAN", "starting_structure": "a calculated one from the Alexandria database"}, "ground_state": {"method": "r²SCAN", "program": "our DFT code", "energy_above_hull_meV_per_atom": 58, "magnetic_order": "none"}, "run_times": {"this_property": ["Our DFT code, r²SCAN single point with Bader charges (8 atoms, 400 k-points): 15 s on 4 vCPUs (Intel Xeon)."]}}